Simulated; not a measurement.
{"material": "Hf5Ge3", "space_group": "P6_3/mcm (193)", "method": "Plane-wave PAW DFT in our DFT code, on a perfect, fully ordered crystal, which may really be disordered, or stable only at another pressure or temperature. The main method, r²SCAN, relaxed it at 0 K within its space group, and searched its primitive cell for a lower electronic or magnetic state. Its Fermi surface is in r²SCAN, PBEsol, LAK (the meta-GGA of Lebeda, Aschebrock and Kümmel), HSE06 and r²SCAN with spin–orbit coupling, all from that structure and any moments, with no further search. Spin–orbit coupling is left out unless it's named. The interpolated bands were cut into sheets at a row of energies, for a thermal mean at 295 K, and Chambers's formula was summed over the electrons' semiclassical orbits on them, without magnetic breakdown. Except in any section on phonons, the scattering isn't calculated. Every state is assumed to have either the same mean free path λ or the same relaxation time, whose size then cancels from the weak-field Hall coefficient. In r²SCAN, PBEsol, LAK and r²SCAN with spin–orbit coupling the sheets are the program's coarser ones, since the run with the usual ones failed. The Hall tensors for assumed scattering in r²SCAN, PBEsol, LAK and r²SCAN with spin–orbit coupling, at 295 K, and any bands' parts of them, come instead from further runs, in which our own code summed the weak-field limit of Chambers's formula over the sheets' triangles, with no orbits. Those sheets were cut at the usual accuracy.", "definitions": "The Hall tensor R is that of E = (R B) × J, and is negative for electrons. Its mean is a third of its trace. The Hall density is 1/|eR|, from that mean, and counts the carriers only for a single round pocket. ρλ is the resistivity times an equal path, and its mean is that of the mean conductivity. The Hall mobility is the size of the mean R over the mean resistivity, so in an anisotropic metal it mixes directions. It's left out where the anisotropy is extreme, or puts it above the mobility for every choice of axes. The ballistic conductance is per area of the named plane. x lies along a, y in the plane of a and b, and z at right angles to both.", "tests": "Our tests, as shares of a Hall tensor's largest component (or of 0.5e-10 m³/C, if that is more), for assumed scattering: in the main method, finer meshes and sheets moved about 4,000 metals' tensors at 0 K by a median 0.3%, about one in 100 by over 10%, and the worst by 56%. Our own sum over the triangles stands in for the orbits where the usual sheets failed, where ρλ differs over tenfold between directions, or where the tensors at 0 and 295 K lie very far apart. In PBEsol, VASP with BoltzTraP2 repeated 131 cells of up to 8 atoms within a median 2.5% for equal paths and 5% for equal times, though a tenth were over about 20% off, and the worst 73%. The finer settings moved the mean transverse magnetoresistance at 100 T nm by a median 0.3% of itself and up to 20%, where it's over 0.001%. HSE06's k-mesh is twice as coarse as the others', and neither it nor the phonons' meshes were tested.", "lab_check": "Our Hall coefficients missed their lab check, which was fixed beforehand for equal paths. In 15 nonmagnetic compounds at room temperature, two of them silicides and none an aluminide, the main method's differed from the measured ones by a median 59%, with one sign wrong, and 5 of 14 elements' signs were wrong too. For equal times the compounds' differed by 57%, with no sign wrong. With the phonons' own scattering they differed by 39%, with no sign wrong, in the 14 that gave a value. Most of the measurements are of films or were read off figures, and three doubtful ones were left out. Other studies of three of our worst misses, which we looked for only afterwards, differ from those used by up to tenfold and lie nearer to ours, so these figures may overstate our errors up to twofold.", "series": ["The Ge–Hf system: Hall coefficients", "Crystals in P6_3/mcm with 6 Ge and 4+6 X in the primitive cell: Hall coefficients", "Crystals in P6_3/mcm with 4+6 Hf and 6 X in the primitive cell: Hall coefficients"], "doubts": ["Some of these results are doubtful; see the notes after them."], "with_the_phonons'_scattering": "Its phonons weren't calculated, so its stability is unchecked too.", "Hall_coefficient_at_295_K_for_assumed_scattering_1e-10_m3_C": {"r²SCAN": {"equal_mean_free_paths": {"field along a": -2.02, "field along c": 6.17, "mean": 0.711}, "equal_relaxation_times": {"field along a": -2.07, "field along c": 9.62, "mean": 1.83}}, "PBEsol": {"equal_mean_free_paths": {"field along a": -1.81, "field along c": 3.41, "mean": -0.07}, "equal_relaxation_times": {"field along a": -2.04, "field along c": 8.83, "mean": 1.58}}, "LAK": {"equal_mean_free_paths": {"field along a": -1.96, "field along c": 2.08, "mean": -0.614}, "equal_relaxation_times": {"field along a": -2.33, "field along c": 8.16, "mean": 1.17}}, "HSE06": {"equal_mean_free_paths": {"field along a": -1.5, "field along c": 12.6, "mean": 3.21}, "equal_relaxation_times": {"field along a": -1.25, "field along c": 12.3, "mean": 3.28}}, "r²SCAN with spin–orbit coupling": {"equal_mean_free_paths": {"field along a": -1.21, "field along c": 7.78, "mean": 1.79}, "equal_relaxation_times": {"field along a": -1.66, "field along c": 10.8, "mean": 2.5}}}, "its_mean_for_equal_paths": {"sign": "The methods disagree on its sign.", "range_across_methods_1e-10_m3_C": 3.82, "as_percent_of_their_mean_size": 300.0, "equal_times_give_the_opposite_sign_in": ["PBEsol", "LAK"]}, "from_that_mean": {"r²SCAN": {"sign": "as of holes", "Hall_density_1e22_per_cm3": 8.77, "Hall_density_per_atom": 1.66, "Hall_mobility_for_each_nm_of_path_cm2_V_s": 0.303}, "HSE06": {"sign": "as of holes", "Hall_density_1e22_per_cm3": 1.94, "Hall_density_per_atom": 0.369, "Hall_mobility_for_each_nm_of_path_cm2_V_s": 1.33}, "r²SCAN with spin–orbit coupling": {"sign": "as of holes", "Hall_density_1e22_per_cm3": 3.49, "Hall_density_per_atom": 0.662, "Hall_mobility_for_each_nm_of_path_cm2_V_s": 0.74}}, "by_band_in_r²SCAN_for_equal_paths": {"about": "The bands near the Fermi level, upwards in energy, but for those with next to no part. Two that a screw axis sticks together on a face of the zone count as one.", "bands": [{"percent_of_the_conductivity": 50.9, "part_of_the_mean_Hall_coefficient_1e-10_m3_C": 3.51}, {"percent_of_the_conductivity": 49.1, "part_of_the_mean_Hall_coefficient_1e-10_m3_C": -2.8}]}, "magnetoresistance": {"about": "The rise of the resistivity in a field, in % and to no finer than 0.001, for equal paths. It depends only on the field times the path. A mean is over fields and currents along x, y and z. These values have no lab check.", "transverse_mean": {"r²SCAN": {"100 T nm": 2.2, "1000 T nm": 43.0}, "PBEsol": {"100 T nm": 2.3, "1000 T nm": 43.0}, "LAK": {"100 T nm": 2.2, "1000 T nm": 43.0}, "HSE06": {"100 T nm": 2.0, "1000 T nm": 41.0}, "r²SCAN with spin–orbit coupling": {"100 T nm": 1.9, "1000 T nm": 42.0}}, "longitudinal_mean": {"r²SCAN": {"100 T nm": 0.93, "1000 T nm": 15.0}, "PBEsol": {"100 T nm": 1.0, "1000 T nm": 16.0}, "LAK": {"100 T nm": 0.93, "1000 T nm": 15.0}, "HSE06": {"100 T nm": 0.76, "1000 T nm": 13.0}, "r²SCAN with spin–orbit coupling": {"100 T nm": 0.76, "1000 T nm": 15.0}}, "in_r²SCAN_at_100_T_nm": {"field along x": {"current along x": 1.3, "current along y": 3.1, "current along z": 1.6}, "field along y": {"current along x": 3.1, "current along y": 1.3, "current along z": 1.6}, "field along z": {"current along x": 1.9, "current along y": 1.8, "current along z": 0.18}}}, "Fermi_surface": {"r²SCAN": {"rho_lambda_1e-16_ohm_m2": {"along a": 30.9, "along c": 15.8, "mean": 23.5}, "mean_speed_1e5_m_s": 4.55, "ballistic_conductance_1e15_S_m2": {"(0001)": 0.392, "(10-10)": 0.254, "(11-20)": 0.252, "(10-11)": 0.363}}, "PBEsol": {"rho_lambda_1e-16_ohm_m2": {"along a": 30.6, "along c": 15.8, "mean": 23.4}, "mean_speed_1e5_m_s": 4.3, "ballistic_conductance_1e15_S_m2": {"(0001)": 0.392, "(10-10)": 0.257, "(11-20)": 0.255, "(10-11)": 0.365}}, "LAK": {"rho_lambda_1e-16_ohm_m2": {"along a": 31.0, "along c": 15.9, "mean": 23.5}, "mean_speed_1e5_m_s": 4.61, "ballistic_conductance_1e15_S_m2": {"(0001)": 0.391, "(10-10)": 0.253, "(11-20)": 0.25, "(10-11)": 0.362}}, "HSE06": {"rho_lambda_1e-16_ohm_m2": {"along a": 31.0, "along c": 16.7, "mean": 24.1}, "mean_speed_1e5_m_s": 5.29, "ballistic_conductance_1e15_S_m2": {"(0001)": 0.375, "(10-10)": 0.25, "(11-20)": 0.249, "(10-11)": 0.35}}, "r²SCAN with spin–orbit coupling": {"rho_lambda_1e-16_ohm_m2": {"along a": 32.7, "along c": 15.9, "mean": 24.2}, "mean_speed_1e5_m_s": 4.29, "ballistic_conductance_1e15_S_m2": {"(0001)": 0.386, "(10-10)": 0.242, "(11-20)": 0.239, "(10-11)": 0.357}}}, "at_0_K": {"Hall_coefficient_1e-10_m3_C": {"r²SCAN": {"equal_mean_free_paths": {"field along a": -2.59, "field along c": 9.34, "mean": 1.39}, "equal_relaxation_times": {"field along a": -2.33, "field along c": 10.7, "mean": 2.0}}}, "largest_change_of_a_component_with_finer_meshes_and_sheets_in_r²SCAN": {"equal_mean_free_paths": {"1e-10_m3_C": 0.21, "percent_of_the_largest_component": 2.2}, "equal_relaxation_times": {"1e-10_m3_C": 0.054, "percent_of_the_largest_component": 0.5}}}, "copper_calculated_likewise": {"Hall_coefficient_at_295_K_1e-10_m3_C": {"with_the_phonons'_scattering": {"r²SCAN": -0.399, "PBEsol": -0.389, "RPBE": -0.477}, "equal_mean_free_paths": {"r²SCAN": -0.357, "PBEsol": -0.358, "LAK": -0.35, "HSE06": -0.375}, "equal_relaxation_times": {"r²SCAN": -0.452, "PBEsol": -0.453, "LAK": -0.444, "HSE06": -0.472}}, "transverse_magnetoresistance_at_100_T_nm_percent": {"r²SCAN": 0.027, "PBEsol": 0.027, "LAK": 0.027, "HSE06": 0.028}}, "structure_in_r²SCAN": {"conventional_cell": {"lengths_A": [7.9584, 7.9584, 5.53], "angles_deg": [90.0, 90.0, 120.0]}, "primitive_vectors_A": [[7.9584, 0.0, 0.0], [-3.9792, 6.8921, 0.0], [0.0, 0.0, 5.53]], "fractional_sites": [["Hf", 0.3333, 0.6667, 0.0], ["Hf", 0.6667, 0.3333, 0.5], ["Hf", 0.6667, 0.3333, 0.0], ["Hf", 0.3333, 0.6667, 0.5], ["Hf", 0.2525, 0.0, 0.25], ["Hf", 0.0, 0.2525, 0.25], ["Hf", 0.7475, 0.7475, 0.25], ["Hf", 0.7475, 0.0, 0.75], ["Hf", 0.0, 0.7475, 0.75], ["Hf", 0.2525, 0.2525, 0.75], ["Ge", 0.6108, 0.0, 0.25], ["Ge", 0.0, 0.6108, 0.25], ["Ge", 0.3892, 0.3892, 0.25], ["Ge", 0.3892, 0.0, 0.75], ["Ge", 0.0, 0.3892, 0.75], ["Ge", 0.6108, 0.6108, 0.75]]}, "notes_on_the_results": {"doubts": ["In HSE06 the program warned of a possible lower state, with a gap or unpaired spins, though true metals can get that warning too. None was searched for.", "In r²SCAN its bands' parts of the mean Hall coefficient for equal paths nearly cancel, so unequal scattering could change even its sign.", "In PBEsol and LAK the Hall tensor's terms change sharply with energy, which our row of energies may not resolve, so at 295 K it may be 10% off or more."]}, "run_times": ["r²SCAN relaxation of the crystal, with a search for lower electronic states, in our DFT code (16 atoms): 786 s on 32 vCPUs (Intel Xeon).", "r²SCAN Fermi sheets at 295 K, with their orbits in a magnetic field, in our DFT code, in which at least one calculation stopped for want of memory: 548 s on 16 vCPUs (Intel Xeon).", "r²SCAN Fermi sheets at 295 K, with their orbits in a magnetic field, in our DFT code (16 atoms): 64 s on 16 vCPUs (AMD EPYC).", "r²SCAN Fermi sheets at 0 K, with their orbits in a magnetic field, in our DFT code, 2 runs (16 atoms): 66 to 120 s each on 16 vCPUs (AMD EPYC 9755).", "PBEsol Fermi sheets at 295 K, with their orbits in a magnetic field, in our DFT code, in which at least one calculation stopped for want of memory: 611 s on 16 vCPUs (Intel Xeon).", "PBEsol Fermi sheets at 295 K, with their orbits in a magnetic field, in our DFT code (16 atoms): 148 s on 16 vCPUs (Intel Xeon).", "LAK Fermi sheets at 295 K, with their orbits in a magnetic field, in our DFT code, in which at least one calculation stopped for want of memory: 210 s on 16 vCPUs (AMD EPYC 9R45).", "LAK Fermi sheets at 295 K, with their orbits in a magnetic field, in our DFT code (16 atoms): 88 s on 16 vCPUs (Intel Xeon).", "HSE06 Fermi sheets at 295 K, with their orbits in a magnetic field, in our DFT code (16 atoms): 534 s on 16 vCPUs (AMD EPYC 9755).", "r²SCAN with spin–orbit coupling Fermi sheets at 295 K, with their orbits in a magnetic field, in our DFT code, in which at least one calculation stopped for want of memory: 1,882 s on 16 vCPUs (Intel Xeon).", "r²SCAN with spin–orbit coupling Fermi sheets at 295 K, with their orbits in a magnetic field, in our DFT code (16 atoms): 148 s on 16 vCPUs (Intel Xeon).", "r²SCAN Fermi sheets at 295 K, for the sum over their triangles, in our DFT code (16 atoms): 605 s on 16 vCPUs (Intel Xeon).", "PBEsol Fermi sheets at 295 K, for the sum over their triangles, in our DFT code (16 atoms): 472 s on 16 vCPUs (AMD EPYC).", "LAK Fermi sheets at 295 K, for the sum over their triangles, in our DFT code (16 atoms): 304 s on 16 vCPUs (AMD EPYC).", "r²SCAN with spin–orbit coupling Fermi sheets at 295 K, for the sum over their triangles, in our DFT code (16 atoms): 1,039 s on 16 vCPUs (AMD EPYC)."]}